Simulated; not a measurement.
{"formula": "Zn2InGa8", "space_group": "Cm", "property": "Bader charges", "method": {"name": "r²SCAN, with Bader's analysis of the density", "program": "our DFT code", "known_error": "In our tests on over 100 crystals, our DFT code's and VASP's mean charges of an element differed by 0.01 e in the median, and by about 0.3 e at most, in perchlorates, where our DFT code's match a calculation with all the electrons."}, "notes": ["Sites are numbered by element in the order of the structure's list, and are given only where an element's atoms differ by 0.05 e or more.", "A Bader charge is not an oxidation state: in a salt it's usually smaller, and in an alloy it also counts how the atoms share the space.", "Our own script averages the atoms' charges, and gives any maximum of the density on a bond between two like atoms of a non-metal or metalloid to those atoms.", "Electrons between the atoms, as in an electride, count as an atom's unless the density has a maximum there."], "caution": "The crystal's structure or ground state is in some doubt; see the notes after the results.", "values": {"mean_charges_e": {"Zn": 0.02, "In": 0.29, "Ga": -0.04}, "charges_of_unlike_sites_e": {"Ga1": -0.14, "Ga2": -0.01, "Ga3": -0.04, "Ga4": -0.04, "Ga5": -0.02}, "mean_basin_volumes_Å3": {"Zn": 16.1, "In": 24.2, "Ga": 19.0}}, "structure": {"cell": {"a": 6.203, "b": 11.548, "c": 6.552, "beta": 117.56}, "sites": [["Zn", "4b", 0, 0.1132, 0], ["In", "2a", 0.318, 0, 0.5258], ["Ga", "2a", 0.8047, 0, 0.2225], ["Ga", "2a", 0.7984, 0, 0.6084], ["Ga", "4b", 0.2768, 0.2641, 0.6204], ["Ga", "4b", 0.3422, 0.259, 0.2548], ["Ga", "4b", 0.3989, 0.1213, 0.9592]], "relaxed_in": "r²SCAN", "starting_structure": "a calculated one from the Alexandria database"}, "ground_state": {"method": "r²SCAN", "program": "our DFT code", "energy_above_hull_meV_per_atom": 64, "magnetic_order": "none"}, "notes_on_the_results": {"notes": ["The remaining notes are on the crystal's structure and ground state.", "The crystal's relaxation moved far from the starting structure."]}, "run_times": {"this_property": ["Our DFT code, r²SCAN single point with Bader charges (11 atoms, 8×8×8 k-mesh): 29 s on 16 vCPUs (AMD EPYC)."]}}